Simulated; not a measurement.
{"formula": "Na5Hf2F13", "space_group": "C2/m", "property": "band gap", "method": {"name": "HSE06, without phonons or spin–orbit coupling, but for the values that name the coupling", "program": "dft"}, "notes": ["HSE06's band edges were sought on its k-mesh, at points where the ground state's bands lie at or near their edges, and where its own levels pointed to a narrower gap. So a place that symmetry doesn't fix is usually taken from those bands, and is only rough.", "The change that spin–orbit coupling makes to the gap is from HSE06 made self-consistent with it.", "Coordinates of k are in the reciprocal axes of the conventional cell."], "values": {"band_gap_eV": 9.02, "gap_type": "indirect, but nearly direct", "valence_top_at": "near k = (0.53, 0, −0.47)", "conduction_bottom_at": "Γ", "least_direct_gap_eV": 9.04, "least_direct_gap_at": "Γ", "band_gap_with_spin_orbit_eV": 9.02, "least_direct_gap_with_spin_orbit_eV": 9.04}, "structure": {"cell": {"a": 11.526, "b": 5.476, "c": 8.376, "beta": 97.25}, "sites": [["Na", "2a", 0, 0, 0], ["Na", "4i", 0.164, 0, 0.4278], ["Na", "4i", 0.2777, 0, 0.8456], ["Hf", "4i", 0.4268, 0, 0.2558], ["F", "2d", 0, 0.5, 0.5], ["F", "8j", 0.0619, 0.2618, 0.2498], ["F", "8j", 0.1337, 0.2741, 0.9303], ["F", "8j", 0.1814, 0.2624, 0.6429]], "relaxed_in": "r²SCAN", "starting_structure": "a measured one from the Crystallography Open Database"}, "ground_state": {"method": "r²SCAN", "program": "dft", "energy_above_hull_meV_per_atom": 0, "band_gap_eV": 7.59, "band_gap_with_spin_orbit_eV": 7.59, "magnetic_order": "none"}, "notes_on_the_results": {"on_the_method": {"known_error": "In our tests on 19 halides to which it gave over 6 eV, HSE06 was 2 eV narrower than the measured gap on average."}}, "run_times": {"this_property": ["HSE06 single point with band energies, 2 runs (20 atoms): 13 s (18 k-points, bands at 1 k-point) and 22 s (30 k-points, bands at 5 k-points) on 16 vCPUs (AMD EPYC).", "HSE06+SOC single point with band energies (20 atoms, 18 k-points, bands at 1 k-point): 91 s on 32 vCPUs (Intel Xeon).", "Together these used 58 vCPU-minutes."]}}